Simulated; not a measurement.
{"formula": "Sc4GeC2", "space_group": "Cmcm", "property": "electric field gradients and quadrupole couplings", "method": {"name": "r²SCAN", "program": "dft", "known_error": "In our tests on 74 crystals, none a known magnet or with a U, 83 quadrupole couplings lay typically 10% from the measured ones, but small ones can be far off, and in four salts with nearly degenerate d orbitals Fe's Mössbauer splittings were mostly 1.6 to 3 times too large."}, "notes": ["The gradients are for atoms at rest. Vzz is the tensor's principal value of largest size. A coupling is the size of eQVzz/h, for the isotope's tabulated quadrupole moment Q (Stone, IAEA, INDC(NDS)-0833, 2021). A site's number counts its element's sites in the structure's order.", "The gradients are those of the magnetic state, whose order, uneven filling of the orbitals or slight distortion can give a site a gradient or an asymmetry that the structure's symmetry forbids. Where it makes a site's atoms differ, the largest is given. An NQR line leaves out the hyperfine field of that order, which would split it.", "The remaining notes are on the crystal's structure and ground state.", "r²SCAN can give a metal moments that are too large, or that the real one lacks, and can choose the wrong order."], "caution": "Some of these results are doubtful; see the notes after them.", "structure": {"cell": {"a": 3.404, "b": 11.342, "c": 11.8}, "sites": [["Sc", "4a", 0, 0, 0], ["Sc", "4c", 0, 0.425, 0.25], ["Sc", "8f", 0, 0.2617, 0.6031], ["Ge", "4c", 0, 0.1129, 0.25], ["C", "8f", 0, 0.365, 0.0603]], "relaxed_in": "r²SCAN", "starting_structure": "a calculated one from the Alexandria database"}, "values": {"sites": {"Sc1": {"Vzz_1e21_V_per_m2": 8.31, "asymmetry": 0.06, "Vzz_axis": "at 89° to its shortest bond (to C)", "isotope": "45Sc", "quadrupole_coupling_size_MHz": 44.2, "highest_NQR_line_MHz": 9.47}, "Sc2": {"Vzz_1e21_V_per_m2": -6.77, "asymmetry": 0.15, "Vzz_axis": "along c", "isotope": "45Sc", "quadrupole_coupling_size_MHz": 36.0, "highest_NQR_line_MHz": 7.71}, "Sc3": {"Vzz_1e21_V_per_m2": -1.11, "asymmetry": 0.84, "Vzz_axis": "along a", "isotope": "45Sc", "quadrupole_coupling_size_MHz": 5.92, "highest_NQR_line_MHz": 1.17}, "Ge": {"Vzz_1e21_V_per_m2": 11.0, "asymmetry": 0.3, "isotope": "73Ge", "quadrupole_coupling_size_MHz": 52.1, "highest_NQR_line_MHz": 8.62}, "C": {"Vzz_1e21_V_per_m2": 0.37, "asymmetry": 0.01}}}, "ground_state": {"method": "r²SCAN", "program": "dft", "energy_above_hull_meV_per_atom": 40, "magnetic_order": "ferromagnetic", "kind_of_order_is_decided_in_this_method": false}, "notes_on_the_results": {"notes": ["At Ge and C, a coarser mesh of k-points may change the gradient by up to a quarter, or by 0.04 × 10²¹ V/m² where it is small.", "Where the asymmetry is near 1, Vzz's sign and axis say little."]}, "run_times": {"this_property": ["r²SCAN single point with electric field gradients, 2 runs (14 atoms, spin-polarised): 33 s (450 k-points) and 87 s (900 k-points) on 16 vCPUs (AMD EPYC)."]}}